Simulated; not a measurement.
{"material": "amorphous C₅₁Si₄₀N₉ at 2.881 g/cm³", "nominal_atomic_percent": {"C": 51.0, "N": 9.0, "Si": 40.0}, "how_its_cells_were_made": "Learned potentials (NEPs) cooled 6 melts of about 100 atoms (starting temperature 4100 to 4700 K) at 9.7 to 37 K/ps, at the stated density. Of several coolings of each, the amorphous one of lowest energy was annealed by the learned potential PET-MAD. The amorphous ones were 6 from NEP89. VASP, in r²SCAN+rVV10 without spin, then relaxed each glass's atoms at 0 K. Springs hindered gas molecules from forming while it was hot. The density is an input. So fast a quench leaves far more dangling bonds than a real film has, and the composition may really crystallise or unmix.", "cell": "Number 6 of 6. One cell's values scatter about the glass's.", "atoms_in_the_cell": {"C": 52, "N": 10, "Si": 41}, "structure": {"method": "A learned potential's quench, last relaxed in r²SCAN+rVV10 by our DFT code.", "cubic_cell_side_angstrom": 10.337, "positions_angstrom": {"C": [[1.54, 10.25, 0.59], [3.98, 6.48, 6.08], [6.48, 0.85, 5.88], [2.82, 7.36, 3.75], [7.67, 6.28, 5.67], [3.1, 2.69, 6.69], [7.07, 5.39, 6.52], [9.21, 3.71, 8.3], [3.65, 10.2, 5.62], [1.5, 2.56, 9.26], [1.46, 8.2, 5.69], [1.62, 1.95, 4.14], [3.89, 7.43, 2.71], [8.13, 5.62, 1.6], [9.52, 6.45, 7.92], [6.93, 1.79, 3.14], [4.19, 0.48, 2.31], [4.38, 1.57, 1.34], [8.77, 9.18, 6.53], [0.19, 1.51, 6.61], [0.33, 7.01, 2.31], [0.05, 1.92, 1.47], [5.62, 4.74, 6.76], [9.73, 6.64, 3.42], [9.18, 0.72, 4.19], [8.67, 7.61, 3.72], [7.09, 9.98, 8.74], [1.94, 4.84, 3.35], [1.87, 9.82, 1.96], [4.58, 6.53, 8.45], [6.4, 8.22, 4.7], [0.66, 7.17, 5.99], [9.45, 0.79, 9.23], [5.33, 0.02, 3.08], [3.92, 6.85, 1.47], [4.48, 2.77, 4.07], [3.05, 5.86, 0.73], [5.6, 6.45, 9.39], [4.71, 5.98, 7.13], [6.77, 0.37, 2.67], [0.97, 9.29, 4.78], [3.57, 5.49, 5.11], [0.3, 4.24, 5.82], [3.18, 2.63, 1.41], [1.85, 5.08, 8.31], [0.21, 4.78, 0.61], [2.75, 5.87, 4.08], [6.54, 10.14, 9.96], [2.95, 10.25, 2.71], [6.66, 5.32, 9.33], [7.34, 7.06, 4.43], [6.39, 8.15, 1.68]], "N": [[2.06, 0.03, 8.18], [6.8, 2.45, 8.44], [5.54, 4.15, 1.44], [9.6, 3.57, 3.25], [8.05, 3.14, 0.5], [8.95, 9.63, 1.5], [4.26, 3.7, 9.25], [4.64, 0.82, 8.31], [4.05, 9.11, 10.11], [1.6, 7.78, 9.28]], "Si": [[9.34, 3.04, 6.52], [1.69, 1.87, 0.61], [5.79, 3.89, 8.44], [0.71, 5.65, 6.99], [0.5, 4.12, 9.26], [10.01, 10.32, 5.62], [1.31, 8.4, 3.07], [8.14, 5.27, 8.12], [7.24, 9.7, 1.2], [2.36, 9.3, 9.58], [7.79, 1.85, 4.81], [3.33, 0.77, 7.22], [3.29, 8.16, 5.53], [7.32, 6.82, 2.55], [6.24, 0.98, 7.72], [5.11, 7.71, 0.38], [5.55, 2.74, 2.48], [10.0, 0.34, 0.63], [5.34, 8.5, 3.2], [10.13, 7.61, 9.22], [7.05, 4.57, 0.65], [1.43, 2.68, 5.81], [4.79, 0.38, 10.01], [4.31, 3.83, 5.6], [1.5, 5.55, 1.69], [8.85, 9.53, 8.43], [7.1, 9.46, 5.76], [2.3, 0.22, 4.42], [8.34, 2.42, 9.28], [2.73, 6.43, 9.22], [9.16, 7.33, 6.34], [2.81, 3.48, 8.33], [10.31, 1.93, 3.29], [4.01, 4.15, 0.59], [9.59, 6.42, 0.83], [2.78, 3.07, 3.25], [4.99, 0.96, 4.73], [9.44, 3.54, 1.49], [8.5, 9.63, 3.23], [0.72, 1.18, 8.33], [0.09, 4.83, 4.08]]}}, "density": {"method": "It's an input.", "g_per_cm3": 2.88}, "pressure": {"method": "The static pressure at that density, in r²SCAN+rVV10 by our DFT code.", "known_error": "It was within 1.5 GPa of VASP's in 19 films. It depends on the quench, and isn't a prediction of a deposited film's stress.", "gpa": 0.5}, "thermal_conductivity": {"method": "Calculated by the harmonic theory of Allen and Feldman, in r²SCAN+rVV10 without spin, by our plane-wave PAW DFT code. That relaxed the cell's atoms again at its volume, to 0.003 eV/Å, and found its force constants by perturbation theory, at 500 eV and the k-point (¼, ¼, ¼). They were interpolated to 4×4×4 wavevectors, with the long-ranged forces of the Born charges. A mode's diffusivity sums its couplings to the others by the heat flux, and we gave that sum's delta function a Gaussian's standard deviation of 1.9 meV, which is four spacings of the lower half of the modes. The modes have Bose–Einstein statistics, and the structure is frozen at every temperature. Anharmonicity, the long free paths of sound waves, any electrons' heat and a film's interfaces are left out.", "known_error": "It failed its check, and can read far too low. For 17 films of silicon nitride, silicon and carbon at room temperature, it gave a median 0.7 of the measured value, and 0.4 to 1.0 for eight in ten. It told them apart no better than one constant does. Hydrogenated silicon came out at a third of the measured value, and a bulk diamond-like carbon at under a tenth. Three carbon films read 0.8 to 1.5 at room temperature, and 0.4 to 0.9 at 100 K.", "cautions": ["Some of these results are doubtful; see the notes after them."], "at_300_k_w_per_m_k": 1.43, "along_x_y_and_z_at_300_k_w_per_m_k": [1.49, 1.28, 1.51], "by_temperature_w_per_m_k": {"100 K": 0.53, "150 K": 0.871, "200 K": 1.12, "250 K": 1.3, "300 K": 1.43, "400 K": 1.58, "500 K": 1.68, "600 K": 1.73}, "notes_on_the_results": {"cautions": ["In this cell, halving or doubling the Gaussian changes the value at 300 K by 12%.", "In this cell, halving or doubling the Gaussian changes the value at 100 K by 27%."]}}, "dielectric_response": {"method": "Perturbation theory in r²SCAN+rVV10 by our DFT code, on a shifted 2×2×2 mesh, with the ions' part from the harmonic modes at Γ. One soft mode can dominate that part in a cell.", "known_error": "These weren't checked against measurements, and defect levels in a quenched cell's gap can inflate them. In 16 cells the electronic constant was a median 7% above that of a method in VASP, and the static one 11%.", "electronic_dielectric_constant": 8.25, "static_dielectric_constant": 12.6, "mean_born_charges_e": {"C": -1.66, "N": -2.92, "Si": 2.82}}, "run_times": ["r²SCAN+rVV10 relaxation, perturbation theory with a field and Allen–Feldman sums in our DFT code (103 atoms): 654 s on 16 vCPUs (AMD EPYC)."]}